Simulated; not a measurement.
{"formula": "Ni2P", "space_group": "Fm-3m", "property": "relaxed structure and formation energy", "method": {"name": "r²SCAN", "program": "dft", "known_error": "On compounds other than oxides and halides in our tests, it missed measured formation enthalpies by 0.06 eV per atom and volumes by 1.6% on average. Its competing phases and elements may have used any of our builds. Put on one zero, their energies agreed within 0.13 meV per atom in nine of ten, but about one magnetic run in fifty ended in another state."}, "notes": ["A learned potential took the relaxation's first steps, and DFT finished it. No distortion of lower symmetry was looked for, except any that an order of spins or orbitals brings, so the crystal may be unstable against one.", "The hull is built from a list of measured and predicted phases of these elements, in the same method. Most of those were relaxed by a learned potential and then loosely by DFT, which in a few left the potential's cell as it was.", "In our tests the cohesive energies of 22 transition metals missed by 0.4 eV per atom on average, and a compound carries its elements' errors in proportion.", "The states at the Fermi level are averaged over about 0.1 eV.", "The formation energy is relative to ferromagnetic fcc Ni and black P (measured enthalpies usually start from red P or else from white P, which lies higher)."], "structure": {"cell": {"a": 5.202}, "sites": [["Ni", "8c", 0.25, 0.25, 0.25], ["P", "4a", 0, 0, 0]], "relaxed_in": "r²SCAN", "before_relaxation": {"source": "a calculated one from the Alexandria database", "space_group": "Fm-3m", "cell": {"a": 5.252}, "sites": [["Ni", "8c", 0.25, 0.25, 0.25], ["P", "4a", 0, 0, 0]]}}, "values": {"formation_energy_eV_per_atom": -0.524, "energy_above_hull_meV_per_atom": 0, "cohesive_energy_eV_per_atom": 4.75, "band_gap_eV": 0.0, "states_at_fermi_level_per_eV_per_atom": 0.76, "unenhanced_sommerfeld_coefficient_mJ_per_K2_per_mol_of_atoms": 1.8, "density_g_per_cm3": 7.0, "volume_Å3_per_atom": 11.73, "magnetic_order": "none", "dimensions_of_bonding": 3, "is_polar": false, "nearest_neighbours_Å": {"Ni–P": 2.25}, "neighbours": {"Ni": "4 P at 2.25 Å and 6 Ni at 2.60 Å [NiP₄ tetrahedron]", "P": "8 Ni at 2.25 Å [PNi₈ cube]"}, "lowest_mixture_of_other_formulas": [{"formula": "Ni12P5", "space_group": "I4/m", "share_of_atoms": 0.691, "formation_energy_eV_per_atom": -0.485, "structure_is_from": "the Materials Project"}, {"formula": "Ni11P8", "space_group": "C2/c", "share_of_atoms": 0.309, "formation_energy_eV_per_atom": -0.505, "structure_is_by_analogy": true}], "energy_above_that_mixture_meV_per_atom": -33}, "measured": ["Measured on Ni2P (P-62m): band gap 0 eV (metallic, no gap).", "Measured on Ni2P (P-62m): density 7.2 g/cm³ (pycnometry).", "Measured on Ni2P (hexagonal, P-62m): density 7.33 g/cm³.", "Measured on Ni2P (P-62m): density 7.33 g/cm³ (300 K).", "Measured on Ni2P (P-62m): formation enthalpy -44 kcal/mol (298 K).", "Measured on Ni2P (P-62m): volume 11.17 Å³/atom (diffraction)."], "notes_on_the_results": {"notes": ["Through its 4 P, Ni shares edges with 6 Ni, and corners with 16 Ni (Ni–P–Ni 109 to 180°).", "Another structure of this formula, a measured one (COD 1537576) in space group P-62m, lies 33 meV per atom above the crystal.", "The relaxed crystal is itself among the listed phases, one from Alexandria.", "No lower state came from starting with parallel or opposed spins."]}, "run_times": {"relaxation_and_ground_state": ["The learned potential PET-OMat, first guess at the structure, which DFT may not use (3 atoms): 10 s on 4 vCPUs (AMD EPYC).", "r²SCAN single point, 10 runs: from 4 s (3 atoms, 1,024 k-points, light settings) to 8 s (6 atoms, 512 k-points, spin-polarised, light settings) on 4 vCPUs (AMD EPYC), summing to 58 s.", "r²SCAN relaxation, 2 runs (3 atoms): 7 s (1,024 k-points, 11 steps) and 9 s (18×18×18 k-mesh, 5 steps) on 4 vCPUs (AMD EPYC).", "r²SCAN single point with band energies (3 atoms, 11×11×11 k-mesh, bands at 199 k-points): 6 s on 4 vCPUs (AMD EPYC).", "Together these used 6.0 vCPU-minutes."]}}